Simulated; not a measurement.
{"series": "Core levels of the products of the adsorption of HCOOH on the bare (110) faces of rutile oxides", "what_changes": "the metal", "about": "These values are gathered from the members' own records, and the series may have further members that aren't given here. A pair of members is compared in the methods that have both. The methods disagree on it if two put it in opposite orders, each by more than any stated margin, and it's otherwise too close to tell if one is within that margin. Signs are counted likewise. A percentage is null where the mean size is within the margin. Agreement between methods doesn't show that they're right.", "quantities": [{"quantity": "O 1s binding energy from the clean face's vacuum level, in eV", "methods_and_checks": ["Plane-wave PAW DFT in VASP 6.6.1, as the difference of total energies with and without a core hole, corrected on a surface for the hole's periodic images. Each functional takes the same structure, which r²SCAN+rVV10 in our DFT code relaxed, mostly from a learned potential's proposal. Each element's binding energies are tied to one measured line, so the functionals' agreement on their size shows little, and it's their changes between members that test them. The runs have a frozen core, and on our test molecules r²SCAN's 2p shifts of Al, Si, P and S were on average 6 to 7% larger than all-electron PySCF's, by up to 0.6 eV, and some metals' were off by as large a share or more. A small shift whose initial- and final-state parts nearly cancel can be off by a larger one. A member with unlike atoms of an element gives the sort that its note names. Unless the quantity names an element, that atom can be of another element from one member to the next, as the one that binds comes first. Outside metals each face has its own zero, its vacuum level, so a change of binding energy between faces includes that of their potentials, and spectra wouldn't show it as it stands. Members can differ in their site and coverage, and their own records have the known errors."], "members": [{"member": "bare rutile TiO₂(110)", "note": "1s of O in CHO2, bonded to C, and to Ti of the surface", "r²SCAN": 538.09, "HSE06": 538.12, "PBEsol": 538.06}, {"member": "bare rutile SnO₂(110)", "note": "1s of O in CHO2, bonded to C, and to Sn of the surface; its sort is unchecked against measurements", "r²SCAN": 538.9, "HSE06": 538.93, "PBEsol": 538.77}], "agreement": {"margin": 0.1, "all methods": {"on_each_member's_sign": {"agree": 2, "disagree": 0}, "on_each_pair's_order": {"agree": 1, "disagree": 0}}, "HSE06 against r²SCAN": {"on_each_member's_sign": {"agree": 2, "disagree": 0}, "on_each_pair's_order": {"agree": 1, "disagree": 0}, "mean_difference": 0.03, "mean_absolute_difference_as_percent_of_the_mean_size": 0.0, "mean_absolute_difference_in_changes_between_members_as_percent_of_their_mean_size": 0.0}, "PBEsol against r²SCAN": {"on_each_member's_sign": {"agree": 2, "disagree": 0}, "on_each_pair's_order": {"agree": 1, "disagree": 0}, "mean_difference": -0.08, "mean_absolute_difference_as_percent_of_the_mean_size": 0.0, "mean_absolute_difference_in_changes_between_members_as_percent_of_their_mean_size": 12.3}}}, {"quantity": "shift from free HCOOH's O bonded to C, in eV", "methods_and_checks": ["Plane-wave PAW DFT in VASP 6.6.1, as the difference of total energies with and without a core hole, corrected on a surface for the hole's periodic images. Each functional takes the same structure, which r²SCAN+rVV10 in our DFT code relaxed, mostly from a learned potential's proposal. Each element's binding energies are tied to one measured line, so the functionals' agreement on their size shows little, and it's their changes between members that test them. The runs have a frozen core, and on our test molecules r²SCAN's 2p shifts of Al, Si, P and S were on average 6 to 7% larger than all-electron PySCF's, by up to 0.6 eV, and some metals' were off by as large a share or more. A small shift whose initial- and final-state parts nearly cancel can be off by a larger one. A member with unlike atoms of an element gives the sort that its note names. Unless the quantity names an element, that atom can be of another element from one member to the next, as the one that binds comes first. Outside metals each face has its own zero, its vacuum level, so a change of binding energy between faces includes that of their potentials, and spectra wouldn't show it as it stands. Members can differ in their site and coverage, and their own records have the known errors."], "members": [{"member": "bare rutile TiO₂(110)", "note": "1s of O in CHO2, bonded to C, and to Ti of the surface; counted from free HCOOH's O bonded to C", "r²SCAN": -0.79, "HSE06": -0.75, "PBEsol": -0.91}, {"member": "bare rutile SnO₂(110)", "note": "1s of O in CHO2, bonded to C, and to Sn of the surface; counted from free HCOOH's O bonded to C; its sort is unchecked against measurements", "r²SCAN": 0.02, "HSE06": 0.05, "PBEsol": -0.2}], "agreement": {"margin": 0.1, "all methods": {"on_each_member's_sign": {"agree": 1, "disagree": 0, "too_close_to_tell": 1}, "on_each_pair's_order": {"agree": 1, "disagree": 0}}, "HSE06 against r²SCAN": {"on_each_member's_sign": {"agree": 1, "disagree": 0, "too_close_to_tell": 1}, "on_each_pair's_order": {"agree": 1, "disagree": 0}, "mean_difference": 0.035, "mean_absolute_difference_as_percent_of_the_mean_size": 8.6}, "PBEsol against r²SCAN": {"on_each_member's_sign": {"agree": 1, "disagree": 0, "too_close_to_tell": 1}, "on_each_pair's_order": {"agree": 1, "disagree": 0}, "mean_difference": -0.17, "mean_absolute_difference_as_percent_of_the_mean_size": 42.0, "mean_absolute_difference_in_changes_between_members_as_percent_of_their_mean_size": 12.3}}}, {"quantity": "C 1s binding energy from the clean face's vacuum level, in eV", "methods_and_checks": ["Plane-wave PAW DFT in VASP 6.6.1, as the difference of total energies with and without a core hole, corrected on a surface for the hole's periodic images. Each functional takes the same structure, which r²SCAN+rVV10 in our DFT code relaxed, mostly from a learned potential's proposal. Each element's binding energies are tied to one measured line, so the functionals' agreement on their size shows little, and it's their changes between members that test them. The runs have a frozen core, and on our test molecules r²SCAN's 2p shifts of Al, Si, P and S were on average 6 to 7% larger than all-electron PySCF's, by up to 0.6 eV, and some metals' were off by as large a share or more. A small shift whose initial- and final-state parts nearly cancel can be off by a larger one. A member with unlike atoms of an element gives the sort that its note names. Unless the quantity names an element, that atom can be of another element from one member to the next, as the one that binds comes first. Outside metals each face has its own zero, its vacuum level, so a change of binding energy between faces includes that of their potentials, and spectra wouldn't show it as it stands. Members can differ in their site and coverage, and their own records have the known errors."], "members": [{"member": "bare rutile TiO₂(110)", "note": "1s of C in CHO2, bonded to H and 2 O; its own record has a doubt. Its energy was slow to settle, probably as electrons drifted into a level that the hole pulls down, so every functional's value may include some or all of that transfer.", "HSE06": 294.88, "PBEsol": 294.23}, {"member": "bare rutile SnO₂(110)", "note": "1s of C in CHO2, bonded to H and 2 O; its own record has a doubt; its sort is unchecked against measurements. Its energy was slow to settle, probably as electrons drifted into a level that the hole pulls down, so every functional's value may include some or all of that transfer.", "HSE06": 295.69, "PBEsol": 294.92}]}, {"quantity": "shift from free HCOOH's C bonded to H and 2 O, in eV", "methods_and_checks": ["Plane-wave PAW DFT in VASP 6.6.1, as the difference of total energies with and without a core hole, corrected on a surface for the hole's periodic images. Each functional takes the same structure, which r²SCAN+rVV10 in our DFT code relaxed, mostly from a learned potential's proposal. Each element's binding energies are tied to one measured line, so the functionals' agreement on their size shows little, and it's their changes between members that test them. The runs have a frozen core, and on our test molecules r²SCAN's 2p shifts of Al, Si, P and S were on average 6 to 7% larger than all-electron PySCF's, by up to 0.6 eV, and some metals' were off by as large a share or more. A small shift whose initial- and final-state parts nearly cancel can be off by a larger one. A member with unlike atoms of an element gives the sort that its note names. Unless the quantity names an element, that atom can be of another element from one member to the next, as the one that binds comes first. Outside metals each face has its own zero, its vacuum level, so a change of binding energy between faces includes that of their potentials, and spectra wouldn't show it as it stands. Members can differ in their site and coverage, and their own records have the known errors."], "members": [{"member": "bare rutile TiO₂(110)", "note": "1s of C in CHO2, bonded to H and 2 O; counted from free HCOOH's C bonded to H and 2 O; its own record has a doubt. Its energy was slow to settle, probably as electrons drifted into a level that the hole pulls down, so every functional's value may include some or all of that transfer.", "HSE06": -1.03, "PBEsol": -1.35}, {"member": "bare rutile SnO₂(110)", "note": "1s of C in CHO2, bonded to H and 2 O; counted from free HCOOH's C bonded to H and 2 O; its own record has a doubt; its sort is unchecked against measurements. Its energy was slow to settle, probably as electrons drifted into a level that the hole pulls down, so every functional's value may include some or all of that transfer.", "HSE06": -0.23, "PBEsol": -0.67}]}, {"quantity": "shift from the substrate's own line, of a surface atom that the species has changed, in eV", "methods_and_checks": ["Plane-wave PAW DFT in VASP 6.6.1, as the difference of total energies with and without a core hole, corrected on a surface for the hole's periodic images. Each functional takes the same structure, which r²SCAN+rVV10 in our DFT code relaxed, mostly from a learned potential's proposal. Each element's binding energies are tied to one measured line, so the functionals' agreement on their size shows little, and it's their changes between members that test them. The runs have a frozen core, and on our test molecules r²SCAN's 2p shifts of Al, Si, P and S were on average 6 to 7% larger than all-electron PySCF's, by up to 0.6 eV, and some metals' were off by as large a share or more. A small shift whose initial- and final-state parts nearly cancel can be off by a larger one. A member with unlike atoms of an element gives the sort that its note names. Unless the quantity names an element, that atom can be of another element from one member to the next, as the one that binds comes first. Outside metals each face has its own zero, its vacuum level, so a change of binding energy between faces includes that of their potentials, and spectra wouldn't show it as it stands. Members can differ in their site and coverage, and their own records have the known errors."], "members": [{"member": "bare rutile TiO₂(110)", "note": "2p3/2 of surface Ti bonded to 5 O, and to O of the species; its own record has a doubt. Its energy was slow to settle, probably as electrons drifted into a level that the hole pulls down, so every functional's value may include some or all of that transfer.", "HSE06": 0.25, "PBEsol": 0.19}, {"member": "bare rutile SnO₂(110)", "note": "3d5/2 of surface Sn bonded to 5 O, and to O of the species; its sort is unchecked against measurements", "r²SCAN": 0.37, "HSE06": 0.38, "PBEsol": 0.37}]}]}